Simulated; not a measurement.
{"formula": "Sc11Cu4Al9", "space_group": "Cmmm", "property": "electric field gradients and quadrupole couplings", "method": {"name": "r²SCAN", "program": "dft", "known_error": "In our tests on 74 crystals, 83 quadrupole couplings of various elements lay typically 10% from the measured ones, and within 25% four times in five, though small ones can be far off."}, "notes": ["The gradients are for atoms at rest. Vzz is the tensor's principal value of largest size. A coupling is the size of eQVzz/h, for the isotope's tabulated quadrupole moment Q (Stone, IAEA, INDC(NDS)-0833, 2021). A site's number counts its element's sites in the structure's order."], "caution": "Some of these results are doubtful; see the notes after them.", "structure": {"cell": {"a": 13.31, "b": 20.036, "c": 3.295}, "sites": [["Sc", "2a", 0, 0, 0], ["Sc", "4g", 0.3048, 0, 0], ["Sc", "4i", 0, 0.1608, 0], ["Sc", "4i", 0, 0.3701, 0], ["Sc", "8p", 0.2371, 0.1744, 0], ["Cu", "8q", 0.153, 0.3989, 0.5], ["Al", "2c", 0.5, 0, 0.5], ["Al", "8q", 0.1038, 0.2649, 0.5], ["Al", "8q", 0.1463, 0.0709, 0.5]], "relaxed_in": "r²SCAN", "starting_structure": "a calculated one from the Alexandria database"}, "values": {"sites": {"Sc1": {"Vzz_1e21_V_per_m2": -1.89, "asymmetry": 0.32, "isotope": "45Sc", "quadrupole_coupling_size_MHz": 10.1, "highest_NQR_line_MHz": 2.13}, "Sc2": {"Vzz_1e21_V_per_m2": 2.81, "asymmetry": 0.53, "isotope": "45Sc", "quadrupole_coupling_size_MHz": 14.9, "highest_NQR_line_MHz": 3.11}, "Sc3": {"Vzz_1e21_V_per_m2": 0.29, "asymmetry": 0.7, "isotope": "45Sc", "quadrupole_coupling_size_MHz": 1.53, "highest_NQR_line_MHz": 0.311}, "Sc4": {"Vzz_1e21_V_per_m2": 2.72, "asymmetry": 0.6, "isotope": "45Sc", "quadrupole_coupling_size_MHz": 14.5, "highest_NQR_line_MHz": 2.98}, "Sc5": {"Vzz_1e21_V_per_m2": 1.5, "asymmetry": 0.21, "isotope": "45Sc", "quadrupole_coupling_size_MHz": 7.99, "highest_NQR_line_MHz": 1.7}, "Cu": {"Vzz_1e21_V_per_m2": 2.06, "asymmetry": 0.48, "Vzz_axis": "along c", "isotope": "63Cu", "quadrupole_coupling_size_MHz": 10.9, "highest_NQR_line_MHz": 5.68}, "Al1": {"Vzz_1e21_V_per_m2": 1.19, "asymmetry": 0.01, "isotope": "27Al", "quadrupole_coupling_size_MHz": 4.21, "highest_NQR_line_MHz": 1.26}, "Al2": {"Vzz_1e21_V_per_m2": 1.44, "asymmetry": 0.21, "isotope": "27Al", "quadrupole_coupling_size_MHz": 5.11, "highest_NQR_line_MHz": 1.52}, "Al3": {"Vzz_1e21_V_per_m2": -1.32, "asymmetry": 0.85, "isotope": "27Al", "quadrupole_coupling_size_MHz": 4.67, "highest_NQR_line_MHz": 1.26}}}, "ground_state": {"method": "r²SCAN", "program": "dft", "energy_above_hull_meV_per_atom": 2, "magnetic_order": "none"}, "notes_on_the_results": {"notes": ["By Löwdin's projections, Cu's d orbitals hold 9.65 electrons, and dxy + dx²−y² − (dxz + dyz)/2 − dz² is −0.02, with z along the axis of Vzz. These counts move charge from anions to cations, so they compare only between sites with like neighbours, and to about 0.03 electron. A positive imbalance makes Vzz more positive, but uneven p orbitals, which aren't counted, often outweigh it.", "At Sc1, Sc2, Sc3, Sc4, Sc5, Al1, Al2 and Al3, a coarser mesh of k-points may change the gradient by up to a quarter, or by 0.04 × 10²¹ V/m² where it is small.", "Where the asymmetry is near 1, Vzz's sign and axis say little."]}, "run_times": {"this_property": ["r²SCAN single point with electric field gradients, 2 runs (24 atoms): 17 s (216 k-points) and 30 s (480 k-points) on 16 vCPUs (AMD EPYC).", "r²SCAN single point (24 atoms, 216 k-points): 28 s on 16 vCPUs (AMD EPYC).", "Together these used 20 vCPU-minutes."]}}